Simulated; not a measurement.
{"formula": "Ba2CuReO6", "space_group": "R-3m", "property": "Bader charges", "method": {"name": "r²SCAN, with Bader's analysis of the density", "program": "our DFT code", "known_error": "In our tests on over 100 crystals, our DFT code's and VASP's mean charges of an element differed by 0.01 e in the median, and by about 0.3 e at most, in perchlorates, where our DFT code's match a calculation with all the electrons."}, "notes": ["Sites are numbered by element in the order of the structure's list, and are given only where an element's atoms differ by 0.05 e or more.", "A Bader charge is not an oxidation state: in a salt it's usually smaller, and in an alloy it also counts how the atoms share the space.", "Our own script averages the atoms' charges, and gives any maximum of the density on a bond between two like atoms of a non-metal or metalloid to those atoms.", "The values leave out spin–orbit coupling.", "The remaining notes are on the crystal's structure and ground state.", "r²SCAN binds monovalent Cu in oxides too weakly against divalent Cu and the metal, by about 0.1 eV for each Cu atom in our test against measurement. So it makes Cu₂O unstable against CuO and Cu, though the real one is stable.", "r²SCAN puts Cu's and Ag's filled d levels too high, so such a compound's gap is typically 0.8 to 1.5 eV too narrow, and can close."], "structure": {"cell": {"a": 5.829, "c": 28.408}, "sites": [["Ba", "6c", 0, 0, 0.1273], ["Ba", "6c", 0, 0, 0.2792], ["Cu", "6c", 0, 0, 0.394], ["Re", "3a", 0, 0, 0], ["Re", "3b", 0, 0, 0.5], ["O", "18h", 0.1512, 0.8488, 0.0391], ["O", "18h", 0.1534, 0.8466, 0.462]], "relaxed_in": "r²SCAN", "starting_structure": "a calculated one from the Alexandria database"}, "values": {"mean_charges_e": {"Ba": 1.63, "Cu": 0.93, "Re": 2.99, "O": -1.19}, "charges_of_unlike_sites_e": {"Re1": 2.95, "Re2": 3.02}, "mean_basin_volumes_Å3": {"Ba": 22.3, "Cu": 10.2, "Re": 8.6, "O": 12.6}}, "ground_state": {"method": "r²SCAN", "program": "our DFT code", "energy_above_hull_meV_per_atom": 26, "magnetic_order": "none"}, "run_times": {"this_property": ["Our DFT code, r²SCAN single point with Bader charges (20 atoms, 196 k-points): 1.7 min on 4 vCPUs (Intel Xeon)."]}}